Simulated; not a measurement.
{"formula": "KGaSb4", "space_group": "Pnma", "property": "spin–orbit splittings at the band edges", "method": {"name": "r²SCAN with spin–orbit coupling", "program": "dft", "known_error": "In our tests on 11 semiconductors with no atom heavier than tellurium, r²SCAN's split-off energies were typically 5% under the measured ones (in Carrier and Wei, arXiv:cond-mat/0403409), while its gaps are usually too narrow, and its spin splittings have had only one test against measurement (Sakano et al., arXiv:1205.3005)."}, "notes": ["The bands, and so the gap, were made self-consistent with spin–orbit coupling, with no atom moved.", "The crystal has an inversion, which with time reversal keeps every level twofold, so no band's spins are split.", "The remaining notes are on the crystal's structure and ground state.", "Without spin–orbit coupling, a narrow gap in r²SCAN+rVV10 of a compound of Sb, Te, Hg or Tl can be too wide as well as too narrow."], "structure": {"cell": {"a": 10.384, "b": 4.218, "c": 17.774}, "sites": [["K", "4c", 0.1835, 0.25, 0.0664], ["Ga", "4c", 0.3127, 0.25, 0.8698], ["Sb", "4c", 0.0317, 0.25, 0.5513], ["Sb", "4c", 0.3349, 0.25, 0.4], ["Sb", "4c", 0.382, 0.25, 0.7258], ["Sb", "4c", 0.4349, 0.25, 0.2514]], "relaxed_in": "r²SCAN+rVV10", "starting_structure": "a calculated one from the Materials Project"}, "values": {"r²SCAN_gap_without_the_coupling_eV": 0.58, "r²SCAN_gap_with_the_coupling_eV": 0.5, "valence_top_at": "Γ", "conduction_bottom_at": "Γ", "valence_spin_splitting_meV": 0, "valence_spin_splitting_coefficient_α_eV_Å": 0, "conduction_spin_splitting_meV": 0, "conduction_spin_splitting_coefficient_α_eV_Å": 0}, "ground_state": {"method": "r²SCAN+rVV10", "program": "dft", "energy_above_hull_meV_per_atom": 0, "magnetic_order": "none"}, "notes_on_the_results": {"notes": ["Without the coupling, neither edge is a threefold level that lies clear of the other bands, so no split-off energy is given."]}, "run_times": {"this_property": ["r²SCAN single point, 2 runs (24 atoms): 31 s (60 k-points) and 44 s (16 k-points) on 4 vCPUs (Intel Xeon).", "r²SCAN single point with band energies, 2 runs (24 atoms, 36 k-points): 51 s (bands at 4 k-points) and 97 s (bands at 52 k-points) on 4 vCPUs (Intel Xeon).", "r²SCAN+SOC single point with band energies (24 atoms, 20 k-points, with a search for the band edges over many further k-points): 37 s on 16 vCPUs (AMD EPYC).", "Together these used 25 vCPU-minutes."]}}